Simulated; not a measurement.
{"property": "XPS core-level shifts at a defect", "host": "quartz-type GeO₂", "formula": "GeO2", "space_group": "P3_121", "defect": "P on a site of Ge next to a vacancy of Ge", "symbol": "P_Ge–v_Ge(-3)", "charge": -3, "series": ["Core-level shifts of P in quartz-type GeO₂", "Core-level shifts of the host's atoms around a guest on a site of Ge next to a vacancy of Ge in quartz-type GeO₂"], "method": "Every value is calculated by DFT, and not measured, in the plane-wave PAW program VASP 6.6.1. The cell has 126 sites, on a lattice from r²SCAN in our DFT code, with one mean-value k-point, a cutoff of 410 eV, a finer grid for the density than usual and the PAW files Ge_d_GW, O and P_GW. The start is the lowest state of this charge in an earlier search of many sites, shapes and spins, in r²SCAN and HSE06. Its relaxation is in the meta-GGA r²SCAN, as a closed shell. That state's bonds, charges and core levels are used to choose at most three atoms, within 5.5 Å of the defect. On that structure, r²SCAN, the screened hybrid HSE06 and the GGA PBEsol give each one's binding energy as the difference of two total energies (ΔSCF), without and with a whole core hole. Its electron leaves the cell, the valence electrons relax, and the atoms and the other core electrons are held. The hole has no spin, and there is no spin–orbit coupling. Such an energy holds a constant of the PAW file, so only its shift is given, from a reference in the same supercell. Our own code aligns each cell with the perfect one by its far atoms' core levels, and takes out the potential of a charged defect's images, as Kumagai and Oba's point charges (Phys. Rev. B 89, 195205) in the crystal's calculated static permittivity. Bader charges are from critic2, with the smooth valence density summed in the whole density's basins, so they can differ from all-electron ones. The warm-ups start from neutral atoms' density, which in a charged cell draws a harmless warning from VASP's mixer (BRMIX).", "definitions": "A positive shift is to a higher binding energy. It's that between two peaks of one sample, with one Fermi level, in the limit of few defects. A defect that moves the Fermi level also moves all the peaks together, which isn't counted. A charged defect's own potential is counted, with no screening by free carriers or by a nearby defect of the other sign. The initial-state part is from the Kohn–Sham core level in the ground state, and the screening part is the rest, which is negative where the electrons screen the hole better than at the reference. The final state is the one that an SCF with a closed shell reached, and there are no satellites, widths or intensities. Few atoms lie beside a dilute defect, so a shift doesn't show that its peak could be seen. A small v is a vacancy.", "lab_check": "This method missed its lab check, whose mark was a mean miss of 25%. On 36 shifts of a host's atom with one or two known bonds changed, r²SCAN's mean miss was 0.63 eV, or 56% of the measured shifts' mean size (59% in HSE06 and 52% in PBEsol). Of the 34 that were measured at 0.3 eV or more, it gave 33 the right sign and 1 almost no shift, but it gave the smaller shift of Si–H in silicon the wrong sign. All are lines of O, C, Si, Ge or As, so no metal's line was checked, and none was measured at a lone defect in a bulk crystal. They are of the same bond at a surface, at an interface or in a film, where its strain, screening and charge differ. Our shift was too large in 13 of the 14 where our defect was charged (mostly O–H), and too small in 15 of the 22 where it was neutral. On 6 shifts between two forms of a guest, mostly in heavily doped or implanted samples, r²SCAN's mean miss was 2.55 eV (89%), with every sign right. Most of that miss is from two shifts in SiO₂ between forms of opposite charge, which it made about 2.5 times too large.", "known_error": "In our tests in r²SCAN, a cell about twice as large moved 35 shifts at 16 charged defects by a mean 0.02 eV (1.5% of their mean size) and at most 0.08, and 12 shifts at 6 neutral ones by a mean 0.04 eV (6%) and at most 0.15, at a deep defect in silicon. A cutoff of 600 eV with harder PAW files for the light elements moved 20 shifts by a mean 0.01 eV (0.7%). Like atoms' core levels in the perfect cells differ by up to 0.04 eV, and mostly by under 0.01, so a shift of under 0.1 eV means little. Searching 61 defects again, with three times the random moves, found a lower state at 7 of their 183 stable charges (4%).", "notes": ["In our tests on a few gas molecules, the frozen core of this PAW file for P made P 2p shifts about 8% larger than all-electron ΔSCF's in PySCF."], "lines": [{"line": "P 2p", "atom": "P2", "which": "the defect's own P", "neighbours_in_r²SCAN": "4 O at 1.47 to 1.60 Å", "Bader_charge_in_r²SCAN_e": 3.74, "against": "the line of P_Ge(+1) in the same crystal", "shift_eV": {"r²SCAN": -3.62, "HSE06": -3.65, "PBEsol": -3.54}, "agreement_between_methods": "The three methods agree on the sign. They span 0.11 eV, or 3% of their mean size.", "parts_in_r²SCAN_eV": {"initial_state": -3.67, "screening": 0.05}, "alignment_and_images_included_in_r²SCAN_eV": -2.11, "reference_sites_in_r²SCAN": [{"neighbours": "4 O at 1.54 to 1.55 Å", "Bader_charge_e": 3.82}]}, {"line": "O 1s", "atom": "O3", "which": "the O whose bonds the defect changes most, or one of several such, which is on or near a site of its own, 1.5 Å from the nearest part of the defect", "neighbours_in_r²SCAN": "1 P at 1.47 Å", "Bader_charge_in_r²SCAN_e": -1.48, "against": "the line of O in the perfect crystal", "shift_eV": {"r²SCAN": -2.8, "HSE06": -2.84, "PBEsol": -2.79}, "agreement_between_methods": "The three methods agree on the sign. They span 0.05 eV, or 2% of their mean size.", "parts_in_r²SCAN_eV": {"initial_state": -3.38, "screening": 0.58}, "alignment_and_images_included_in_r²SCAN_eV": -1.59, "reference_sites_in_r²SCAN": [{"neighbours": "2 Ge at 1.75 to 1.76 Å", "Bader_charge_e": -1.26}]}, {"line": "Ge 2p", "atom": "Ge8", "which": "the Ge whose bonds the defect changes most, or one of several such, which is on or near a site of its own, 1.9 Å from the nearest part of the defect", "neighbours_in_r²SCAN": "5 O at 1.80 to 1.90 Å and 1 Ge at 2.68 Å", "Bader_charge_in_r²SCAN_e": 2.49, "against": "the line of Ge in the perfect crystal", "shift_eV": {"r²SCAN": -2.07, "HSE06": -2.09, "PBEsol": -2.08}, "agreement_between_methods": "The three methods agree on the sign. They span 0.02 eV, or 1% of their mean size.", "parts_in_r²SCAN_eV": {"initial_state": -1.99, "screening": -0.08}, "alignment_and_images_included_in_r²SCAN_eV": -1.47, "reference_sites_in_r²SCAN": [{"neighbours": "4 O at 1.75 to 1.76 Å", "Bader_charge_e": 2.52}]}], "structure_in_r²SCAN": {"shape": "One O lies between the sites, with 2 Ge at 1.75 to 1.90 Å. One P lies on a 4-fold site of Ge, with 4 O at 1.47 to 1.60 Å. A 4-fold site of Ge is empty, 2.85 Å from the O and 3.20 Å from the P. A 2-fold site of O is empty, 1.19 Å from the O and 4.36 Å from the P. The two empty sites are 1.74 Å apart. Those two atoms are 5.17 Å apart. Of the host's other atoms, these have drawn together: Ge–O from 3.42 to 1.95 Å and Ge–O from 3.42 to 1.97 Å.", "largest_force_eV_per_Å": 0.02, "triplet_above_the_closed_shell_at_this_structure_and_k_point_eV": 3.71, "nearest_and_most_shifted_atoms": {"columns": "atom, x, y and z (Å from the defect's middle), Bader charge (e), and initial-state shift (eV; Ge 2p, O 1s and P 2p) from its own site in the perfect crystal, or for one of the defect's own atoms from its reference", "rows": ["O1 -1.369 1.598 0.599 -1.23 -2.80", "P2 2.373 -1.187 -1.639 +3.74 -3.67", "O3 1.724 -0.367 -0.612 -1.48 -3.38", "O4 1.781 -2.591 -2.001 -1.43 -1.37", "O5 2.452 -0.530 -3.092 -1.43 -1.06", "O6 3.876 -1.552 -1.229 -1.43 -0.88", "Ge7 -1.945 1.241 2.212 +2.43 -2.04", "Ge8 -2.498 3.114 0.376 +2.49 -1.99", "O9 -0.903 -2.045 2.191 -1.23 -2.57", "O10 -0.773 -2.212 -1.661 -1.23 -2.58", "O11 -3.098 2.596 2.058 -1.27 -2.29", "O12 -1.133 3.918 -0.503 -1.24 -2.05", "O13 -2.760 -0.255 2.569 -1.24 -1.83", "O14 -3.516 2.474 -0.960 -1.27 -1.80", "Ge15 -0.206 2.982 -1.644 +2.50 -1.64", "O16 -0.753 1.459 3.522 -1.26 -1.43", "O17 1.537 -3.538 -4.495 -1.26 -2.11", "O18 -3.240 -0.862 5.102 -1.26 -2.27"]}, "references": {"P_Ge(+1)": "One P lies on a 4-fold site of Ge, with 4 O at 1.54 to 1.55 Å."}, "primitive_cell_Å": ["4.9873 0.0000 0.0000", "-2.4936 4.3191 0.0000", "0.0000 0.0000 5.6746"], "supercell_matrix": [[0, 1, -2], [2, -1, 0], [-3, -2, 0]], "nearest_image_Å": 12.4}, "run_times": ["r²SCAN relaxation in VASP, with core levels and a triplet's single point, 2 runs (125 to 126 atoms): 945 to 2,462 s each on 16 vCPUs (AMD EPYC).", "r²SCAN relaxation of the perfect cell in VASP, with core levels (126 atoms): 855 s on 16 vCPUs (AMD EPYC).", "r²SCAN single point in VASP, and its Bader charges in critic2, 3 runs (125 to 126 atoms): 408 to 512 s each on 16 vCPUs (AMD EPYC, Intel Xeon).", "r²SCAN single points without a core hole and with each, in VASP, from a semilocal warm-up, 4 runs (125 to 126 atoms): 513 to 1,162 s each on 16 vCPUs (AMD EPYC, Intel Xeon).", "HSE06 single point without a core hole, in VASP, from a semilocal warm-up, 3 runs (125 to 126 atoms): 1,204 to 1,956 s each on 16 vCPUs (AMD EPYC, Intel Xeon).", "HSE06 single point with a core hole, in VASP, from a semilocal warm-up, 6 runs (125 to 126 atoms): 1,002 to 1,617 s each on 16 vCPUs (AMD EPYC, Intel Xeon).", "PBEsol single points without a core hole and with each, in VASP, from a semilocal warm-up, 4 runs (125 to 126 atoms): 282 to 497 s each on 16 vCPUs (AMD EPYC, Intel Xeon).", "PBEsol single point without a core hole, in VASP, from a semilocal warm-up (126 atoms): 123 s on 16 vCPUs (AMD EPYC)."]}